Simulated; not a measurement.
{"formula": "Hf6CrSi2", "space_group": "P-62m", "property": "plasma frequency and Fermi velocity", "method": {"name": "r²SCAN", "program": "The DFT code and BoltzTraP2 26.3.1", "known_error": "In our tests on 28 metals, its plasma frequencies missed the measured ones by 13% in the median and were mostly too high, most of all in the magnets Fe and FeSn, at 1.7 and 2.6 times the measured."}, "notes": ["BoltzTraP2 interpolated the bands from 712 irreducible k-points. The sums over the Fermi surface are at 300 K, without spin–orbit coupling. The plasma frequency is Drude's, unscreened. All electrons are taken to have one mean free path λ, which isn't calculated. Correlations that make electrons heavier are left out.", "These are the figures of the magnetic order that is given, and can change much with that order.", "The remaining notes are on the crystal's structure and ground state.", "r²SCAN puts the magnetic metals Cr, Fe and Co too low in energy beside many of their compounds, so one that has been made can seem unstable, most of all where that element is among its competing phases.", "r²SCAN can give a metal moments that are too large, or that the real one lacks, and can choose the wrong order."], "caution": "The crystal's structure or ground state is in some doubt; see the notes after the results.", "structure": {"cell": {"a": 7.357, "c": 3.659}, "sites": [["Hf", "3f", 0.4068, 0, 0], ["Hf", "3g", 0.7448, 0, 0.5], ["Cr", "1a", 0, 0, 0], ["Si", "2d", "1/3", "2/3", 0.5]], "relaxed_in": "r²SCAN", "starting_structure": "a guess, made by putting other elements into a known structure and scaling its cell"}, "values": {"plasma_frequency_eV": 1.81, "rms_fermi_velocity_1e5_m_per_s": 1.8, "resistivity_times_mean_free_path_1e-16_ohm_m2": 29.3, "lowest_plasma_frequency_eV": 1.57, "highest_plasma_frequency_eV": 2.22, "resistivity_times_mean_free_path_along_best_axis_1e-16_ohm_m2": 21.1, "resistivity_times_mean_free_path_along_worst_axis_1e-16_ohm_m2": 36.4}, "ground_state": {"method": "r²SCAN", "program": "dft", "energy_above_hull_meV_per_atom": 145, "magnetic_order": "antiferromagnetic"}, "notes_on_the_results": {"notes": ["The plasma frequency is 1.57 eV in the ab plane and 2.22 along c, with a root mean square of 1.81. On their own k-mesh, these sums have 0.74 states per eV and atom at the Fermi level.", "The resistivity times λ is 36.4 × 10⁻¹⁶ Ω m² in the ab plane and 21.1 along c, with a harmonic mean of 29.3.", "The remaining notes are on the crystal's structure and ground state.", "A non-collinear magnetic order, of which none was calculated, is likely to be lower."]}, "run_times": {"this_property": ["r²SCAN single point with band energies, 8 runs (18 atoms, 245 k-points, spin-polarised): from 74 s (bands at 48 k-points) to 4.6 min (bands at 320 k-points) on 16 vCPUs, summing to 28 min.", "BoltzTraP2, band interpolation and Boltzmann transport, 4 runs (18 atoms, 18 bands): from 6 s (110 irreducible k-points) to 10 s (712 irreducible k-points) on 4 vCPUs (AMD EPYC), summing to 30 s.", "Together these used 7.5 vCPU-hours."]}}